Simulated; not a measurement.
{"conductor": "Ir (fcc)", "boundary": "Σ5 (001) twist boundary", "disorientation_deg": 36.9, "guest": "Ta", "series": ["The resistance that guests add to the Σ5 (001) twist boundary of Ir (fcc)", "The resistance that Ta adds to conductors' grain boundaries"], "method": "Landauer transmission at zero bias between two semi-infinite perfect crystals, from plane-wave PAW DFT in our DFT code, in r²SCAN, PBEsol, LAK (the meta-GGA of Lebeda, Aschebrock and Kümmel) and PBEsol+SOC (with spin–orbit coupling), all on one structure. The junction's potential comes from a slab of 140 atoms, with about 15 Å or more of each crystal, k-points that span 38 Å or more, a Gaussian smearing of 0.1 eV and no search for lower electronic states. Each crystal's potential comes from a bulk run of its own. The plane waves fade out smoothly around 570 eV in r²SCAN, 330 eV in PBEsol, 570 eV in LAK and 330 eV in PBEsol+SOC. The conductance per area, G, is averaged over the electrons' energies at 300 K, with the atoms at rest, and is summed over 704 inequivalent k-points in r²SCAN, which the program refined. With G₁ and G₂ the perfect crystals' ballistic conductances, the specific resistance is 1/G − (1/G₁ + 1/G₂)/2, a formula that takes the arriving electrons' directions to be randomised. 1 fΩ m² is 10⁻¹⁵ Ω m². Those sizes and methods are of the cell with 2.71 guests per nm². The clean boundary has the same cutoffs, in its own repeat.", "structure_found_by": "The clean boundary is flat, ordered and at 0 K. 1,067 trials on interatomic potentials, ranked by the learned potential PET-MAD, proposed its forms. r²SCAN relaxed the best in a periodic bicrystal, whose boundaries are about 14 Å apart, and this is the lowest that ended soundly, or the simplest that ties with it. It was then set between two perfect crystals at r²SCAN's lattice, which were held at the offset of that bicrystal's grains, and r²SCAN relaxed the 23 Å between them again, in a slab with about 7 Å or more of each. At 1.35 guests per nm², a learned potential proposed the guest's sites, r²SCAN relaxed 10 of them, and the lowest sound one was taken. Each denser cell starts from that site in a smaller repeat, with no new search, so it needn't be the lowest form at its coverage, and whether it would form wasn't calculated. Every cell was relaxed as a bicrystal with guests at one of its two boundaries, whose grains could part and slide, and then between perfect crystals as the clean one was. The guests are an ordered array, and not a random one. The dilute guest had no moment over 0.1 μB, so no cell has spin.", "tests": "On 15 ordered grain boundaries in 11 conductors, 25 Å of each crystal in the slab changed the resistance by at most 0.5%. Relaxing a region about 10 Å thicker around each of those boundaries changed its resistance by at most 2%. As a second code, SIESTA with TBtrans repeated 200 of our smaller ordered boundaries in PBEsol, on the same structures and by the same formula. Of those, 95 had a guest, and 183 were drawn at random. It gave no result on 2 more. Our DFT code's whole resistance differed from SIESTA's by a median 1.3%, and by at most 20%. In seven null tests, in which the guest was the host's own atom in a shaken supercell, the resistance came within 1.5% of the clean boundary's, and our margin for a real change is twice that. Without the refined run, what the guests add in the main method moved by a median 0.2% of the clean boundary's resistance, and by at most 3%, in 51 cells of 19 cases. A null test at copper's coherent twin was then 3.6% off, so without that run the margin is 7% at a boundary that reflects under a tenth.", "lab_check": "We found no usable measurement of what a known amount of an impurity adds to a boundary's resistance. On elemental metals' clean boundaries this method missed its lab check, as in earlier studies, since real polycrystals resisted up to several times as much.", "the_dilute_site": {"about": "In r²SCAN, PBEsol and RPBE, on r²SCAN's structures, scaled to each method's lattice, at a fixed length and at 0 K. A negative energy favours the boundary over the guest's lowest site in the bulk. In 20 tests, twice the area moved such an energy by about 0.04 eV on average (3 to 6% of the mean size), and by 0.2 eV at most. The lab check above isn't of these energies.", "sort": "in place of Ir", "distance_from_the_boundary's_plane_A": 2.92, "segregation_energy_eV": {"r²SCAN": -0.24, "PBEsol": -0.25, "RPBE": -0.23}}, "by_coverage": [{"guests_per_nm2": 1.35, "guests'_spacing_along_their_rows_and_between_those_A": [8.6, 8.6], "doubts": ["Some of these results are doubtful; see the notes after them."], "results": {"r²SCAN": {"specific_resistance_fOhm_m2": 0.676, "conductance_per_fOhm_m2": 0.8551, "perfect_crystal's_ballistic_conductance_per_fOhm_m2": 2.03, "percent_of_channels_reflected": 57.8, "percent_that_must_reflect_for_want_of_a_channel_at_the_same_wavevector_of_this_cell": 3.0, "program's_estimate_of_the_k_sum's_error_in_the_conductance_percent": 0.7}, "PBEsol": {"specific_resistance_fOhm_m2": 0.671, "conductance_per_fOhm_m2": 0.8617, "perfect_crystal's_ballistic_conductance_per_fOhm_m2": 2.04, "percent_of_channels_reflected": 57.8, "percent_that_must_reflect_for_want_of_a_channel_at_the_same_wavevector_of_this_cell": 3.0, "program's_estimate_of_the_k_sum's_error_in_the_conductance_percent": 0.7}, "LAK": {"specific_resistance_fOhm_m2": 0.699, "conductance_per_fOhm_m2": 0.8324, "perfect_crystal's_ballistic_conductance_per_fOhm_m2": 1.99, "percent_of_channels_reflected": 58.2, "percent_that_must_reflect_for_want_of_a_channel_at_the_same_wavevector_of_this_cell": 3.0, "program's_estimate_of_the_k_sum's_error_in_the_conductance_percent": 0.7}, "PBEsol+SOC": {"specific_resistance_fOhm_m2": 0.68, "conductance_per_fOhm_m2": 0.8333, "perfect_crystal's_ballistic_conductance_per_fOhm_m2": 1.92, "percent_of_channels_reflected": 56.7, "percent_that_must_reflect_for_want_of_a_channel_at_the_same_wavevector_of_this_cell": 4.0, "program's_estimate_of_the_k_sum's_error_in_the_conductance_percent": 0.5}}, "clean_boundary's_specific_resistance_fOhm_m2": {"r²SCAN": 0.604, "PBEsol": 0.601, "LAK": 0.623, "PBEsol+SOC": 0.612}, "added_resistance_fOhm_m2": {"r²SCAN": 0.072, "PBEsol": 0.07, "LAK": 0.076, "PBEsol+SOC": 0.068}, "added_as_percent_of_the_clean": {"r²SCAN": 12, "PBEsol": 12, "LAK": 12, "PBEsol+SOC": 11}, "agreement": "All 4 methods with a value have it raise the resistance, by 11% to 12%.", "in_r²SCAN": {"guest's_neighbours_within_1.25_times_its_shortest_bonds_A": {"Ir": [2.65, 2.66, 2.66, 2.68, 2.71, 2.71, 2.75, 2.77, 2.77, 2.79, 2.8, 2.81]}, "widening_over_the_clean_boundary_A": 0.01, "grains'_slide_from_the_start_A": 0.06, "largest_change_in_a_distance_under_3.5_A_from_the_start_A": 0.04, "guest's_Bader_charge_e": 1.78}, "notes_on_the_results": {"doubts": ["In r²SCAN and PBEsol and LAK and PBEsol+SOC this cell or the clean one lacks the second, refined self-consistent run, so their difference is less sure."]}}, {"guests_per_nm2": 2.71, "guests'_spacing_along_their_rows_and_between_those_A": [6.1, 6.1], "doubts": ["Some of these results are doubtful; see the notes after them."], "results": {"r²SCAN": {"specific_resistance_fOhm_m2": 0.76, "conductance_per_fOhm_m2": 0.7977, "perfect_crystal's_ballistic_conductance_per_fOhm_m2": 2.03, "percent_of_channels_reflected": 60.6, "percent_that_must_reflect_for_want_of_a_channel_at_the_same_wavevector_of_this_cell": 6.0, "program's_estimate_of_the_k_sum's_error_in_the_conductance_percent": 0.6}, "PBEsol": {"specific_resistance_fOhm_m2": 0.749, "conductance_per_fOhm_m2": 0.8071, "perfect_crystal's_ballistic_conductance_per_fOhm_m2": 2.04, "percent_of_channels_reflected": 60.4, "percent_that_must_reflect_for_want_of_a_channel_at_the_same_wavevector_of_this_cell": 6.0, "program's_estimate_of_the_k_sum's_error_in_the_conductance_percent": 0.5}, "LAK": {"specific_resistance_fOhm_m2": 0.79, "conductance_per_fOhm_m2": 0.7741, "perfect_crystal's_ballistic_conductance_per_fOhm_m2": 1.99, "percent_of_channels_reflected": 61.1, "percent_that_must_reflect_for_want_of_a_channel_at_the_same_wavevector_of_this_cell": 7.0, "program's_estimate_of_the_k_sum's_error_in_the_conductance_percent": 0.6}, "PBEsol+SOC": {"specific_resistance_fOhm_m2": 0.755, "conductance_per_fOhm_m2": 0.7841, "perfect_crystal's_ballistic_conductance_per_fOhm_m2": 1.92, "percent_of_channels_reflected": 59.2, "percent_that_must_reflect_for_want_of_a_channel_at_the_same_wavevector_of_this_cell": 6.0, "program's_estimate_of_the_k_sum's_error_in_the_conductance_percent": 0.5}}, "clean_boundary's_specific_resistance_fOhm_m2": {"r²SCAN": 0.604, "PBEsol": 0.601, "LAK": 0.623, "PBEsol+SOC": 0.612}, "added_resistance_fOhm_m2": {"r²SCAN": 0.156, "PBEsol": 0.148, "LAK": 0.167, "PBEsol+SOC": 0.144}, "added_as_percent_of_the_clean": {"r²SCAN": 26, "PBEsol": 25, "LAK": 27, "PBEsol+SOC": 23}, "agreement": "All 4 methods with a value have it raise the resistance, by 23% to 27%.", "in_r²SCAN": {"guest's_neighbours_within_1.25_times_its_shortest_bonds_A": {"Ir": [2.65, 2.65, 2.66, 2.69, 2.72, 2.73, 2.76, 2.78, 2.78, 2.8, 2.8, 2.81]}, "widening_over_the_clean_boundary_A": 0.03, "grains'_slide_from_the_start_A": 0.2, "largest_change_in_a_distance_under_3.5_A_from_the_start_A": 0.18, "guest's_Bader_charge_e": 1.78}, "notes_on_the_results": {"doubts": ["In r²SCAN and PBEsol and LAK and PBEsol+SOC this cell or the clean one lacks the second, refined self-consistent run, so their difference is less sure."]}}], "the_boundary": {"about": "In r²SCAN, for the clean boundary in the periodic bicrystal. A bond joins atoms within 3.28 Å. An atom is disturbed if its neighbours lie, as a root mean square, over a tenth of the shortest bond from their places in either grain.", "lattice_constants_A": [3.845, 3.845, 3.845], "energy_J_m2": 1.34, "excess_volume_A3_per_A2": 0.26, "repeat's_area_A2": 37.0, "the_boundary's_plane_is": "no mirror or glide plane", "disturbed_atoms_per_nm2": 27.1, "net_bonds_missing_per_nm2": 21.6, "shortest_distances_A": {"bicrystal": {"Ir–Ir": 2.5}, "bulk": {"Ir–Ir": 2.72}}}, "structure_at_2.71_guests_per_nm2": {"guest's_place_among_the_atoms_between_counted_from_0": 35, "repeat_in_the_plane_A": [[6.0794, 0.0, 0.0], [0.0, 6.0794, 0.0]], "lower_crystal": {"fills_the_heights_below_A": 2.06, "vectors_A": [[-1.2159, 2.4318, 0.0], [-2.4318, -1.2159, 0.0], [1.8238, -0.6079, 1.9225]], "atoms_A": [["Ir", 5.477, 4.259, 6.866]]}, "atoms_between_A": [["Ir", 1.829, 5.475, 3.02], ["Ir", 5.478, 4.259, 3.021], ["Ir", 3.045, 3.043, 3.019], ["Ir", 0.612, 1.826, 3.02], ["Ir", 4.261, 0.609, 3.021], ["Ir", 3.653, 4.866, 4.937], ["Ir", 1.22, 3.651, 4.938], ["Ir", 4.869, 2.433, 4.937], ["Ir", 2.436, 1.217, 4.938], ["Ir", 0.005, 0.002, 4.942], ["Ir", 0.618, 1.824, 6.865], ["Ir", 4.26, 0.616, 6.865], ["Ir", 5.469, 4.257, 6.867], ["Ir", 1.827, 5.468, 6.866], ["Ir", 3.044, 3.04, 6.86], ["Ir", 0.004, -0.001, 8.791], ["Ir", 2.437, 1.203, 8.786], ["Ir", 1.209, 3.649, 8.787], ["Ir", 3.65, 4.871, 8.788], ["Ir", 4.878, 2.44, 8.788], ["Ir", 3.031, 3.034, 10.689], ["Ir", 4.273, 0.613, 10.725], ["Ir", 0.608, 1.808, 10.729], ["Ir", 5.474, 4.265, 10.729], ["Ir", 1.823, 5.469, 10.734], ["Ir", 2.456, 1.229, 12.552], ["Ir", 4.84, 2.447, 12.553], ["Ir", 3.643, 4.851, 12.569], ["Ir", 1.218, 3.623, 12.569], ["Ir", 0.013, 0.003, 12.793], ["Ir", 3.106, 3.183, 14.64], ["Ir", 4.353, 5.696, 14.85], ["Ir", 5.621, 1.985, 14.884], ["Ir", 0.732, 4.495, 14.89], ["Ir", 1.903, 0.783, 14.943], ["Ta", 4.943, 3.844, 16.658], ["Ir", 3.78, 1.39, 16.731], ["Ir", 2.516, 5.003, 16.733], ["Ir", 1.345, 2.646, 16.742], ["Ir", 0.059, 0.211, 16.782], ["Ir", 0.701, 4.432, 18.685], ["Ir", 1.936, 0.786, 18.676], ["Ir", 3.145, 3.226, 18.688], ["Ir", 4.348, 5.653, 18.69], ["Ir", 5.573, 2.024, 18.696], ["Ir", 4.964, 3.835, 20.605], ["Ir", 1.3, 2.602, 20.619], ["Ir", 3.745, 1.417, 20.62], ["Ir", 2.547, 5.055, 20.625], ["Ir", 0.109, 0.166, 20.625], ["Ir", 5.575, 2.009, 22.538], ["Ir", 4.353, 5.651, 22.539], ["Ir", 3.142, 3.219, 22.534], ["Ir", 1.925, 0.79, 22.544], ["Ir", 0.706, 4.442, 22.538], ["Ir", 1.317, 2.616, 24.458], ["Ir", 0.096, 0.183, 24.459], ["Ir", 4.963, 3.829, 24.462], ["Ir", 3.748, 1.398, 24.459], ["Ir", 2.532, 5.043, 24.458]], "upper_crystal": {"fills_the_heights_above_A": 25.421, "vectors_A": [[-2.4318, 1.2159, 0.0], [-1.2159, -2.4318, 0.0], [1.8238, 0.6079, 1.9225]], "atoms_A": [["Ir", 3.747, 1.397, 20.614]]}}, "run_times": ["r²SCAN relaxation between two leads, in our DFT code (100 atoms): 26 s on one H200.", "r²SCAN relaxation of a bicrystal and its third vector, in our DFT code, 2 runs (140 atoms): 241 to 289 s each on 32 vCPUs (AMD EPYC 9755, Intel Xeon).", "r²SCAN relaxation between two leads, in our DFT code, 2 runs (100 to 200 atoms): 510 to 1,160 s each on 32 vCPUs (AMD EPYC 9755).", "r²SCAN transmission in our DFT code, in which at least one calculation stopped for want of memory: 308 s on 32 vCPUs (AMD EPYC 9755).", "r²SCAN transmission in our DFT code, 2 runs (140 to 280 atoms): 175 to 537 s each on one H100.", "PBEsol transmission in our DFT code, 3 runs (140 to 280 atoms): 4,207 to 9,773 s each on 32 vCPUs (AMD EPYC, Intel Xeon).", "LAK transmission in our DFT code, in which at least one calculation stopped for want of memory: 245 s on 32 vCPUs (AMD EPYC 9755).", "LAK transmission in our DFT code, 2 runs (140 to 280 atoms): 201 to 622 s each on one H100.", "PBEsol+SOC transmission in our DFT code, 3 runs (140 to 280 atoms): 736 to 2,908 s each on one H100.", "r²SCAN relaxation of a bicrystal and its third vector, in our DFT code, 2 runs (70 atoms): 140 to 257 s each on 16 vCPUs (AMD EPYC 9755, Intel Xeon 6975P-C).", "r²SCAN transmission in our DFT code (140 atoms): 2,966 s on 32 vCPUs (AMD EPYC 9755).", "LAK transmission in our DFT code (140 atoms): 5,243 s on 32 vCPUs (Intel Xeon)."]}